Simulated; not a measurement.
{"formula": "LiZnSb", "space_group": "P6_3mc", "property": "spontaneous polarisation and its reversal", "method": {"name": "r²SCAN, by the Berry phase along a path from a relaxed non-polar structure, at 0 K", "program": "The DFT code, with our own scripts for that structure, the path, the branch and the barrier", "known_error": "In our tests on 22 ferroelectric phases, the polarisation at 0 K was typically 28% from the one measured at finite temperature and usually too high, by half or more in all five with barriers under 5 meV per atom. At worst it was 6.6 times the measured one in SrBi₂Ta₂O₉ and 3.5 times in Sn₂P₂S₆, or 1.9 and 2.3 times other published values, which we took up only after seeing those misses. No measurement tests the barrier or the field."}, "notes": ["The polarisation is the change from the reference, a non-polar structure halfway to the reversed crystal, on the one branch that the Berry phase follows over 6 points of a path from there to the crystal, which are interpolated and not relaxed. It is the charge that this route carries, and one that moves other atoms, or turns whole molecules, can give another size or the opposite sign.", "The reference was relaxed with its symmetry held, and is given with its own axes, origin and order of sites.", "The shifts of the crystal's sites run from the reference to the crystal, and are measured from the mean of the Sb atoms.", "The reference is the top of the path. Another route could be easier.", "The ideal field comes from the path's steepest slope of the energy against the polarisation, with the whole crystal turning over at once. Real crystals switch at far lower fields, by moving the walls between domains, if they don't break down first.", "The search went on to far references, which take a large shear, or a shift of over 1.2 Å for some atom or 0.56 Å as a root mean square.", "Of two far references that were found, DFT was given only the one that a learned potential, PET-OMat, chose after relaxing each itself. No value here is the potential's.", "References were sought only in the crystal's primitive cell. An antipolar order that needs a larger cell wasn't tried, and could lie far lower, even below the crystal.", "The values leave out spin–orbit coupling.", "The remaining notes are on the crystal's structure and ground state.", "With spin–orbit coupling a gap in r²SCAN is usually too narrow, so it needn't be nearer the real one than the gap without."], "caution": "The crystal's structure or ground state is in some doubt; see the notes after the results.", "values": {"spontaneous_polarisation_μC_per_cm2": 54.4, "switching_barrier_upper_bound_meV_per_atom": 106, "polar_well_depth_upper_bound_meV_per_atom": 106, "ideal_switching_field_upper_bound_MV_per_cm": 20.8, "its_components_along_the_axes_μC_per_cm2": {"c": -54.4}, "quanta_between_branches_μC_per_cm2": {"c": 94.7}, "shifts_along_the_polarisation_Å": {"Li": 0.25, "Zn": 0.84, "Sb": 0.0}, "reference_band_gap_eV": 0.9, "reference_energy_above_the_crystal_meV_per_atom": 106, "reference_structure": {"space_group": "P6_3/mmc", "cell": {"a": 4.428, "c": 7.95}, "sites": [["Li", "2a", 0, 0, 0], ["Zn", "2c", "1/3", "2/3", 0.25], ["Sb", "2d", "1/3", "2/3", 0.75]]}}, "structure": {"cell": {"a": 4.42, "c": 7.171}, "sites": [["Li", "2a", 0, 0, 0], ["Zn", "2b", "1/3", "2/3", 0.167], ["Sb", "2b", "1/3", "2/3", 0.7844]], "relaxed_in": "r²SCAN", "starting_structure": "a calculated one from the Materials Project"}, "ground_state": {"method": "r²SCAN", "program": "dft", "energy_above_hull_meV_per_atom": 0, "magnetic_order": "none"}, "notes_on_the_results": {"notes": ["The path has a gap at every point that was calculated.", "A far one, in space group Cccm, lies 287 meV per atom above the crystal. It gives no polarisation, since it has no gap, or one under 0.15 eV, in r²SCAN (whose gaps are usually too narrow).", "The remaining notes are on the crystal's structure and ground state.", "Without spin–orbit coupling, a narrow gap in r²SCAN of a compound of Sb, Te, Hg or Tl can be too wide as well as too narrow."]}, "run_times": {"this_property": ["r²SCAN relaxation, 5 runs (6 atoms): from 7 s (196 k-points, 2 steps) to 22 s (180 k-points, 13 steps) on 4 vCPUs, summing to 77 s.", "r²SCAN relaxation (6 atoms, 700 k-points, 5 steps): 10 s on 16 vCPUs (AMD EPYC).", "r²SCAN single point with band energies, 2 runs (6 atoms, 196 k-points): 4 s (bands at 24 k-points) and 7 s (bands at 90 k-points) on 4 vCPUs (Intel Xeon).", "r²SCAN single point with Berry-phase polarisation, 6 runs (6 atoms, 700 k-points): 8 to 10 s each on 4 vCPUs (AMD EPYC), summing to 56 s.", "The learned potential PET-OMat, screening of polarisation-switching paths (6 atoms, 2 paths): 12 s on 4 vCPUs (Intel Xeon).", "r²SCAN single point (6 atoms, 700 k-points): 11 s on 4 vCPUs (Intel Xeon).", "Together these used 14 vCPU-minutes."]}}